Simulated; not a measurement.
{"formula": "Ba3W2O9", "space_group": "R-3c", "property": "core-level binding energy in X-ray photoemission", "of": {"line": "O 1s"}, "method": {"name": "HSE06 without the valence electrons' spin–orbit coupling, with a core electron taken out of one atom in a supercell of 56 atoms, and the valence electrons relaxed (ΔSCF)", "program": "dft", "known_error": "In our tests without moments, this calculation in HSE06 missed 25 measured lines of B to Ti by 0.45 eV on average, mostly on the low side."}, "notes": ["The hole leaves the supercell charged. The DFT code adds 0.56 eV for its periodic images, with the electrons' permittivity of 3.8 to 3.9 that it gives in r²SCAN.", "Counted from the valence band's top, an energy tells as much of that top as of the atom's charge, and a spectrum that is counted from the Fermi level would lie higher.", "The sites of O are numbered as the structure lists them, and a value without a site is the mean over its atoms.", "The energies are the calculation's own, with no measured line to set their scale. In the supercell, the DFT code's search for a lower state of the electrons was off. Satellites, vibrations and surfaces are left out.", "The remaining notes are on the crystal's structure and ground state.", "In a wide-gap oxide of Ti, V, Nb, Ta, Mo or W, the gap in r²SCAN is typically 0 to 15% below the measured edge of absorption, by our tests."], "structure": {"cell": {"a": 10.159, "c": 13.996}, "sites": [["Ba", "18e", 0.3291, 0, 0.25], ["W", "12c", 0, 0, 0.145], ["O", "18e", 0.8549, 0, 0.25], ["O", "36f", -0.0014, 0.1604, 0.0896]], "relaxed_in": "r²SCAN", "starting_structure": "a measured one from the Crystallography Open Database"}, "values": {"binding_energy_from_the_valence_band_top_eV": 526.6, "binding_energy_from_the_valence_band_top_by_site_eV": {"O1": 526.26, "O2": 526.77}, "counted_from": "the valence band's top"}, "ground_state": {"method": "r²SCAN", "program": "dft", "energy_above_hull_meV_per_atom": 0, "magnetic_order": "none"}, "notes_on_the_results": {"notes": ["The same calculation in plain r²SCAN gives a mean of 528.02 eV. Part of that difference is the core's own, and alike in all of the element's crystals."]}, "run_times": {"this_property": ["HSE06 single point (28 atoms, 18 k-points): 48 s on 16 vCPUs (AMD EPYC).", "r²SCAN DFPT permittivity and Born charges with their ground state (28 atoms, 3×3×3 k-mesh, 4×4×4 k-mesh for the field's response in a reduced basis): 2.9 min on 16 vCPUs (Intel Xeon).", "pydefect, image-charge correction: 3 s on 4 vCPUs (AMD EPYC).", "HSE06 ΔSCF core-level binding energy from a ground state and a spin-polarised core-hole run (56 atoms, 9 k-points): 15 min on 16 vCPUs (AMD EPYC).", "HSE06 ΔSCF core-level binding energy from a ground state and a spin-polarised core-hole run (56 atoms, 9 k-points): 8.9 min on 32 vCPUs (AMD EPYC).", "r²SCAN single point (28 atoms, 18 k-points): 7 s on 4 vCPUs (AMD EPYC).", "r²SCAN ΔSCF core-level binding energy from a ground state and a spin-polarised core-hole run, 2 runs (56 atoms, 9 k-points): 37 to 48 s each on 16 vCPUs (AMD EPYC).", "Together these used 10 vCPU-hours."]}}